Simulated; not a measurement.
{"formula": "CaFe4Al8", "space_group": "I4/mmm", "property": "phonon spectrum", "method": {"name": "harmonic phonons by finite displacements in r²SCAN", "program": "The DFT code for the forces and phonopy 4.13 for the interpolation, with our own scripts for the force constants and sums", "known_error": "In our tests on crystals that r²SCAN makes magnetic metals, the highest optical frequency at Γ, without any longitudinal shift, was typically 4% from the measured one and at worst 19% (12 crystals), but it gave a stable ferromagnet (hcp Co) a large imaginary mode in two programs."}, "notes": ["The force constants are from frozen waves at 8 distinct wavevectors, on a superlattice that is at least 17 Å across.", "The electrons are smeared by 0.15 eV, which weakens any anomaly that comes from the Fermi surface.", "The sums over the modes are given whether or not the crystal survives to each temperature, and leave out anharmonicity, thermal expansion, the electrons' part and the spins' part.", "The k-points can move a metal's low modes far: in our tests a denser mesh raised one by half in one metal, and made a large imaginary one real in another.", "An instability that the Fermi surface causes between the calculated wavevectors could be missed, as could a weak one to a uniform strain.", "The Debye temperature is that of a Debye spectrum with the same mean frequency, and can lie far from the usual one, which rests on the sound waves.", "The dispersion's lines are in the reciprocal axes of the conventional cell, and run from Γ up to the wave that doubles the primitive cell. A point with * is interpolated, which is least sure for the lowest branches, and can make a real mode imaginary.", "Wavevectors q are in the reciprocal axes of the conventional cell. After ≡ comes the shortest equivalent one.", "The remaining notes are on the crystal's structure and ground state.", "r²SCAN can give a metal moments that are too large, or that the real one lacks, and can choose the wrong order."], "values": {"has_imaginary_modes": false, "highest_frequency_cm-1": 393, "optical_frequencies_at_gamma_cm-1": [161, 175, 175, 178, 178, 180, 182, 188, 188, 200, 216, 216, 220, 233, 233, 237, 241, 254, 254, 256, 264, 269, 292, 292, 301, 307, 318, 325, 329, 329, 341, 341, 351, 352, 378, 378], "frequencies_at_zone_boundary_cm-1": {"q = (1/2, 1/2, 0)": [90, 108, 132, 132, 149, 159, 174, 175, 177, 178, 180, 200, 204, 216, 217, 225, 226, 227, 229, 239, 244, 244, 248, 264, 268, 269, 287, 310, 318, 318, 324, 334, 344, 344, 346, 346, 349, 366, 370], "q = (0, 0, 1) ≡ (1, 0, 0)": [105, 109, 109, 134, 146, 149, 149, 178, 199, 199, 206, 206, 209, 210, 210, 210, 214, 225, 248, 250, 251, 251, 267, 273, 276, 280, 280, 298, 301, 303, 303, 340, 340, 343, 347, 348, 348, 361, 393], "q = (1/2, 0, 1/2)": [130, 142, 144, 156, 159, 176, 186, 191, 194, 201, 204, 205, 221, 222, 222, 223, 226, 230, 242, 245, 261, 262, 266, 266, 270, 275, 279, 288, 304, 311, 318, 319, 321, 328, 336, 338, 361, 363, 375]}, "dispersion_cm-1": {"(ζ, 0, 0)": {"ζ = 0": [0, 0, 0, 161, 175, 175, 178, 178, 180, 182, 188, 188, 200, 216, 216, 220, 233, 233, 237, 241, 254, 254, 256, 264, 269, 292, 292, 301, 307, 318, 325, 329, 329, 341, 341, 351, 352, 378, 378], "ζ = 1/2*": [69, 74, 129, 138, 161, 163, 164, 173, 179, 189, 194, 196, 207, 216, 217, 217, 225, 228, 241, 247, 249, 250, 255, 262, 267, 282, 288, 297, 312, 320, 322, 327, 343, 343, 347, 349, 353, 358, 384], "ζ = 1": [105, 109, 109, 134, 146, 149, 149, 178, 199, 199, 206, 206, 209, 210, 210, 210, 214, 225, 248, 250, 251, 251, 267, 273, 276, 280, 280, 298, 301, 303, 303, 340, 340, 343, 347, 348, 348, 361, 393]}, "(ζ, ζ, 0)": {"ζ = 0": [0, 0, 0, 161, 175, 175, 178, 178, 180, 182, 188, 188, 200, 216, 216, 220, 233, 233, 237, 241, 254, 254, 256, 264, 269, 292, 292, 301, 307, 318, 325, 329, 329, 341, 341, 351, 352, 378, 378], "ζ = 1/4*": [51, 70, 90, 138, 173, 174, 174, 179, 180, 186, 192, 197, 199, 202, 212, 219, 228, 236, 236, 246, 248, 251, 260, 266, 268, 274, 279, 314, 315, 316, 320, 331, 342, 342, 344, 349, 350, 372, 374], "ζ = 1/2": [90, 108, 132, 132, 149, 159, 174, 175, 177, 178, 180, 200, 204, 216, 217, 225, 226, 227, 229, 239, 244, 244, 248, 264, 268, 269, 287, 310, 318, 318, 324, 334, 344, 344, 346, 346, 349, 366, 370]}, "(0, 0, ζ)": {"ζ = 0": [0, 0, 0, 161, 175, 175, 178, 178, 180, 182, 188, 188, 200, 216, 216, 220, 233, 233, 237, 241, 254, 254, 256, 264, 269, 292, 292, 301, 307, 318, 325, 329, 329, 341, 341, 351, 352, 378, 378], "ζ = 1/2*": [125, 125, 150, 162, 164, 166, 168, 168, 203, 203, 210, 220, 221, 223, 223, 226, 226, 228, 244, 255, 262, 263, 263, 268, 268, 270, 285, 295, 307, 313, 314, 314, 327, 327, 327, 339, 360, 360, 375], "ζ = 1": [105, 109, 109, 134, 146, 149, 149, 178, 199, 199, 206, 206, 209, 210, 210, 210, 214, 225, 248, 250, 251, 251, 267, 273, 276, 280, 280, 298, 301, 303, 303, 340, 340, 343, 347, 348, 348, 361, 393]}}, "density_of_states": {"bin_width_cm-1": 20, "percent_of_modes": [0, 0, 0, 1, 1, 2, 3, 5, 9, 9, 10, 8, 10, 10, 5, 7, 10, 7, 4, 1]}, "mean_frequency_cm-1": 247, "mean_frequency_by_element_cm-1": {"Ca": 210, "Fe": 213, "Al": 269}, "debye_temperature_of_the_mean_frequency_K": 474, "widest_gap_cm-1": 0, "zero_point_energy_meV_per_atom": 46.0, "vibrational_free_energy_meV_per_atom": {"50 K": 46, "100 K": 45, "200 K": 34, "298 K": 15, "600 K": -86, "1000 K": -279}, "vibrational_entropy_J_per_K_mol_atoms": {"50 K": 0.7, "100 K": 4.7, "200 K": 15.0, "298 K": 23.3, "600 K": 39.6, "1000 K": 52.1}, "isochoric_heat_capacity_J_per_K_mol_atoms": {"50 K": 2.3, "100 K": 10.2, "200 K": 19.1, "298 K": 22.0, "600 K": 24.2, "1000 K": 24.7}, "isochoric_specific_heat_at_298_K_J_per_g_K": 0.597, "mean_on_site_force_constant_N_per_m": {"Ca": 113, "Fe": 160, "Al": 123}, "rms_displacement_along_one_axis_at_298_K_Å": {"Ca": 0.076, "Fe": 0.065, "Al": 0.077}, "rms_displacement_along_one_axis_at_0_K_Å": {"Ca": 0.047, "Fe": 0.04, "Al": 0.051}, "rms_displacement_by_axis_at_298_K_Å": {"Ca": {"c": 0.08, "perpendicular to c": 0.075}, "Fe": {"c": 0.063, "perpendicular to c": 0.066}, "Al": {"c": 0.079, "perpendicular to c": 0.076}}}, "structure": {"cell": {"a": 8.757, "c": 5.032}, "sites": [["Ca", "2a", 0, 0, 0], ["Fe", "8f", 0.25, 0.25, 0.25], ["Al", "8i", 0.3392, 0, 0], ["Al", "8j", 0.2735, 0.5, 0]], "relaxed_in": "r²SCAN", "starting_structure": "a calculated one from the Materials Project"}, "ground_state": {"method": "r²SCAN", "program": "dft", "energy_above_hull_meV_per_atom": 0, "magnetic_order": "ferromagnetic"}, "notes_on_the_results": {"notes": ["The zone's boundary is listed only where a wave doubles the cell. The softest mode there has 46% of its kinetic energy on Fe, 44% on Al and 10% on Ca, and moves the atoms mostly along c. Fe moves furthest.", "The spectrum has no gap wider than 6 cm⁻¹.", "The forces are those of its calculated ferromagnetic order at 0 K."]}, "run_times": {"this_property": ["r²SCAN single point, 63 runs (spin-polarised): from 21 s (13 atoms, 648 k-points) to 11 min (78 atoms, 108 k-points) on 16 vCPUs, summing to 4.9 h.", "phonopy, phonon spectrum and thermal properties from given force constants (13 atoms): 2 s on 4 vCPUs (Intel Xeon).", "phonopy, phonon density of states from given force constants (13 atoms): 3 s on 4 vCPUs (Intel Xeon).", "phonopy, phonon dispersion from given force constants (13 atoms): 2 s on 4 vCPUs (Intel Xeon).", "Together these used 79 vCPU-hours."]}}